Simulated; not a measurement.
{"material": "amorphous In₅₃Ge₂₈Ga₁₉ oxide", "nominal_atomic_percent": {"Ga": 7.2, "Ge": 10.61, "In": 20.08, "O": 62.12}, "how_its_cells_were_made": "The learned potential PET-MAD-S 1.6 cooled 6 melts of about 102 atoms (starting temperature 3200 to 3900 K) at 70 to 85 K/ps, with its pressure corrected to DFT's, to 45% of their starting temperature, and then to 300 K in a few ps. VASP, in r²SCAN+rVV10 without spin, then relaxed each glass's atoms and volume at 0 K. Springs kept the hot anions from pairing. So fast a quench leaves more disorder than a real glass has, and the composition may really crystallise or unmix.", "cells": 6, "density": {"method": "The volume that VASP's r²SCAN+rVV10 gave after the learned potential's quench.", "known_error": "It was 4% from the measured density (root mean square) in 45 oxide glasses and dense films.", "g_per_cm3": 5.88}, "thermal_conductivity": {"method": "Calculated by the harmonic theory of Allen and Feldman, in r²SCAN+rVV10 without spin, by our plane-wave PAW DFT code. That relaxed each cell's atoms again at its volume, to 0.003 eV/Å, and found its force constants by perturbation theory, at 500 eV and Γ. They were interpolated to 4×4×4 wavevectors, with the long-ranged forces of the Born charges. A mode's diffusivity sums its couplings to the others by the heat flux, and we gave that sum's delta function a Gaussian's standard deviation of 0.98 to 1.1 meV, which is four spacings of the lower half of the modes. The modes have Bose–Einstein statistics, and the structure is frozen at every temperature. Anharmonicity, the long free paths of sound waves, any electrons' heat and a film's interfaces are left out.", "known_error": "It usually reads low, and it failed its check on films. For about 55 bulk oxide glasses at room temperature, it gave a median 0.8 of the measured value, and 0.65 to 1.1 for eight in ten. About a quarter of those were measured as diffusivities, which we multiplied by our own heat capacities. For 19 oxide and nitride films the median was 0.8 too, but that range was 0.5 to 1.6, and it predicted the changes between one laboratory's films no better than assuming none. In–Zn and In–Ga–Zn oxides read 0.45 to 0.75, and no oxide of Hf or Zr could be checked. Other temperatures are nearly unchecked, and the cold values can be much lower still, as Si₃N₄'s was at 100 K.", "numerical_tests": "In tests on three to fourteen oxide cells each, other k-points, a higher cutoff or HSE06 moved the value at 300 K by under 2%. Twice the atoms moved Al₂O₃'s by 2%, and SiO₂'s by −1 ± 8%. VASP's force constants, with our own sum, agreed within 3% in two cells.", "at_300_k_w_per_m_k": 0.718, "its_standard_error_over_the_cells": 0.01, "by_cell_at_300_k_w_per_m_k": {"1": 0.772, "2": 0.727, "3": 0.694, "4": 0.709, "5": 0.717, "6": 0.689}, "thermal_diffusivity_at_300_k_mm2_per_s": 0.296, "by_temperature_w_per_m_k": {"100 K": 0.417, "150 K": 0.541, "200 K": 0.622, "250 K": 0.679, "300 K": 0.718, "400 K": 0.766, "500 K": 0.793, "600 K": 0.809}}, "minimum_thermal_conductivity": {"method": "Cahill and Pohl's formula, for comparison, with the speeds of sound from Voigt's averages of VASP's r²SCAN+rVV10 elastic constants. For those a learned potential proposed how the ions follow a strain.", "known_error": "For about 75 oxides and nitrides, the value at 300 K was a median 1.0 times the measured one, and 0.7 to 1.6 for eight in ten. Such cells' Young's moduli average about a fifth under the measured ones, so the speeds are probably a tenth low.", "longitudinal_and_transverse_speeds_km_per_s": [4.98, 2.52], "at_300_k_w_per_m_k": 0.91, "at_high_temperature_w_per_m_k": 1.0}, "thermodynamics": {"method": "Our harmonic sums over the same r²SCAN+rVV10 modes of our DFT code, at constant volume.", "known_error": "They weren't checked against measurements. They leave out anharmonicity, expansion, the glass transition and the configurational entropy.", "heat_capacity_j_per_g_k": {"100 K": 0.181, "150 K": 0.264, "200 K": 0.328, "250 K": 0.376, "300 K": 0.412, "400 K": 0.459, "500 K": 0.486, "600 K": 0.502}, "vibrational_entropy_at_300_k_j_per_k_and_mole_of_atoms": 20.6, "zero_point_energy_mev_per_atom": 68.2}, "vibrations": {"method": "Our sums over the same harmonic r²SCAN+rVV10 modes and Allen–Feldman diffusivities of our DFT code, with the cells pooled. A participation ratio is 1 where all atoms share a mode's energy equally.", "known_error": "They weren't checked against measurements. In four cells of various glasses, VASP's wavenumbers agreed within about 5 cm⁻¹ (root mean square). So small a cell describes the lowest band poorly, and overstates a localised mode's participation ratio.", "columns": ["per cent of the modes", "their mean diffusivity in mm²/s", "per cent of the conductivity at 300 K", "their mean participation ratio at Γ", "per cent of the infrared intensity at Γ, by the Born charges of every cell"], "by_wavenumber_per_cm": {"0 to 50": [1.8, 0.833, 6.7, 0.2, 0.2], "50 to 100": [8.4, 0.487, 18.0, 0.28, 1.0], "100 to 150": [10.6, 0.413, 19.0, 0.33, 2.2], "150 to 200": [9.8, 0.356, 14.7, 0.4, 3.6], "200 to 250": [9.1, 0.28, 10.4, 0.4, 5.0], "250 to 300": [8.2, 0.228, 7.2, 0.39, 6.4], "300 to 350": [6.6, 0.201, 4.9, 0.34, 6.7], "350 to 400": [5.3, 0.178, 3.3, 0.26, 7.5], "400 to 450": [5.2, 0.191, 3.2, 0.23, 11.1], "450 to 500": [5.6, 0.201, 3.3, 0.24, 9.9], "500 to 550": [5.4, 0.216, 3.2, 0.22, 11.3], "550 to 600": [4.6, 0.178, 2.0, 0.18, 6.7], "600 to 650": [3.8, 0.142, 1.2, 0.14, 6.4], "650 to 700": [4.0, 0.139, 1.1, 0.12, 6.8], "700 to 750": [4.0, 0.125, 0.9, 0.13, 5.3], "750 to 800": [3.7, 0.105, 0.6, 0.1, 5.3], "800 to 850": [2.7, 0.071, 0.3, 0.06, 3.0], "850 to 900": [1.0, 0.028, 0.0, 0.02, 1.4], "900 to 950": [0.2, 0.023, 0.0, 0.02, 0.3]}}, "dielectric_response": {"method": "Perturbation theory in r²SCAN+rVV10 by our DFT code, on a shifted 2×2×2 mesh, with the ions' part from the harmonic modes at Γ. One soft mode can dominate that part in a cell, so these are medians over every cell.", "known_error": "These weren't themselves checked against measurements. In 356 oxide cells both constants were a median 2% above those of a method in VASP, whose static constant erred by about 25% against measured oxides. That one was 1.6 to 1.8 times too high for five of nine films with much La or Zr, and only 0.4 to 0.6 of the four highest measured constants, those of Nb₂O₅, SrTa₂O₆, LaLuO₃ and a bismuth borate.", "electronic_dielectric_constant": 3.87, "static_dielectric_constant": 12.8, "mean_born_charges_e": {"Ga": 2.99, "Ge": 3.43, "In": 3.29, "O": -2.0}}, "run_times": ["r²SCAN+rVV10 relaxation, perturbation theory with a field and Allen–Feldman sums in our DFT code, 6 runs (98 to 103 atoms): 529 to 810 s each on 16 vCPUs (AMD EPYC)."]}